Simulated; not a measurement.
{"formula": "WCrB2", "space_group": "I-4m2", "property": "plasma frequency and Fermi velocity", "method": {"name": "r²SCAN", "program": "The DFT code and BoltzTraP2 26.3.1", "known_error": "In our tests on 28 metals, its plasma frequencies missed the measured ones by 13% in the median and were mostly too high, most of all in the magnets Fe and FeSn, at 1.7 and 2.6 times the measured."}, "notes": ["BoltzTraP2 interpolated the bands from 616 irreducible k-points. The sums over the Fermi surface are at 300 K, without spin–orbit coupling, averaged over magnetic domains. The plasma frequency is Drude's, unscreened. All electrons are taken to have one mean free path λ, which isn't calculated. Correlations that make electrons heavier are left out.", "These are the figures of the magnetic order that is given, and can change much with that order.", "The remaining notes are on the crystal's structure and ground state.", "r²SCAN can give a metal moments that are too large, or that the real one lacks, and can choose the wrong order."], "values": {"plasma_frequency_eV": 2.34, "rms_fermi_velocity_1e5_m_per_s": 2.73, "resistivity_times_mean_free_path_1e-16_ohm_m2": 26.5, "lowest_plasma_frequency_eV": 2.02, "highest_plasma_frequency_eV": 2.49, "resistivity_times_mean_free_path_along_best_axis_1e-16_ohm_m2": 23.4, "resistivity_times_mean_free_path_along_worst_axis_1e-16_ohm_m2": 36.1}, "structure": {"cell": {"a": 3.056, "c": 16.283}, "sites": [["W", "4e", 0, 0, 0.1956], ["Cr", "4f", 0, 0.5, 0.0519], ["B", "4e", 0, 0, 0.3513], ["B", "4f", 0, 0.5, 0.5859]], "relaxed_in": "r²SCAN", "starting_structure": "a calculated one from the Open Quantum Materials Database"}, "ground_state": {"method": "r²SCAN", "program": "dft", "energy_above_hull_meV_per_atom": 0, "magnetic_order": "antiferromagnetic"}, "notes_on_the_results": {"notes": ["The plasma frequency is 2.49 eV in the ab plane and 2.02 along c, with a root mean square of 2.34. On their own k-mesh, these sums have 0.27 states per eV and atom at the Fermi level.", "The resistivity times λ is 23.4 × 10⁻¹⁶ Ω m² in the ab plane and 36.1 along c, with a harmonic mean of 26.5."]}, "run_times": {"this_property": ["r²SCAN single point with band energies, 5 runs (16 atoms, 540 k-points, spin-polarised): from 30 s (bands at 112 k-points) to 93 s (bands at 320 k-points) on 16 vCPUs (Intel Xeon), summing to 5.8 min.", "BoltzTraP2, band interpolation and Boltzmann transport, 3 runs (16 atoms, 16 bands): from 5 s (112 irreducible k-points) to 7 s (616 irreducible k-points) on 4 vCPUs (AMD EPYC), summing to 17 s.", "Together these used 94 vCPU-minutes."]}}